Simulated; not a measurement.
{"formula": "GaAl3P4", "space_group": "P-43m", "property": "a dopant's or impurity's charge states, levels and formation energy", "of": {"defect": "Bi on Ga's site"}, "series": ["Guests on Ga's site in GaAl3P4 (P-43m)", "Bi on Ga's site in different crystals"], "results": {"r²SCAN": {"method": {"name": "r²SCAN supercell at one k-point, searched from several starting structures in PBEsol, corrected for its size, and set against HSE06's band edges, with the energies of the states that are stable or nearly so from a larger supercell of 96 atoms", "program": "VASP 6.6.1 for the supercells and the alignment of the band edges, and our DFT code for the host's permittivities, gap in HSE06 and competing phases, with our own scripts for the search, the relaxations and the size correction", "known_error": "As it's run here, against 16 measured levels of s and p elements on a site (12 in Si or Ge), this method was 0.09 eV off on average, or 7% of the gap (34% at worst), where guessing mid-gap is 31% off. That passed our mark. It gave no value for 2 more. The tests of the method as it's run here weren't blind: the calculation, and our rules for which values count, were refined after results on those cases had been seen, though nothing was fitted to them. Formation energies were checked only for 8 interstitial 3d metals in Si, and were 0.43 eV (16%) from measured ones on average, and mostly too low.", "formation_energies": "They are VASP's, all shifted by under 0.01 eV, which is our DFT code's difference from it on single points at a charge of +1, each with its own elements. That is because VASP's PAW files here are lighter."}, "values": {"host_band_gap_in_HSE06_eV": 2.31, "stable_charges": [2, 1, 0], "transition_levels": [{"charges": "+2/+1", "above_valence_band_eV": 0.57, "below_conduction_band_eV": 1.73}, {"charges": "+1/0", "above_valence_band_eV": 1.18, "below_conduction_band_eV": 1.12}], "formation_energy_with_fermi_level_at_valence_band_top_eV": {"+2": -0.01, "+1": 0.56, "0": 1.75, "-1": 4.4, "-2": 7.01}, "formation_energy_with_fermi_level_in_mid_gap_eV": 1.72, "growth_for_these_energies": {"favours_the_defect": "most", "chemical_potentials_from_elements_at_0_K_eV": {"Bi": 0.0, "Ga": -1.05}, "in_equilibrium_with": ["elemental Bi", "elemental P", "solid GaP from the Materials Project"]}, "unpaired_electrons": {"+2": 0, "+1": 1, "0": 0}}, "bader_charges": {"method": "Bader's partition of r²SCAN's density in our DFT code, on VASP's structures and spins, in units of e. They are usually much smaller than formal charges.", "by_the_cell's_charge": {"+2": {"guest": 0.81, "atom_that_it_replaces": 0.93, "nearest_neighbours": [{"element": "P", "count": 4, "mean_charge": -1.57, "in_the_perfect_crystal": -1.89}]}, "+1": {"guest": 0.83, "atom_that_it_replaces": 0.93, "nearest_neighbours": [{"element": "P", "count": 4, "mean_charge": -1.72, "in_the_perfect_crystal": -1.89}]}, "0": {"guest": 0.84, "atom_that_it_replaces": 0.93, "nearest_neighbours": [{"element": "P", "count": 4, "mean_charge": -1.87, "in_the_perfect_crystal": -1.89}]}}}, "second_code": {"method": "Our DFT code repeated the stable states in r²SCAN as single points on VASP's structures and spins, with its own PAW files and its own energies of the elements. It then searched each for a lower electronic state, with the spin free and the atoms held. The structures, the band edges, any change in a larger supercell and any hydrogen-like estimate are taken from the first calculation, so those aren't checked.", "levels_above_valence_band": {"(+2/+1)": {"VASP_eV": 0.57, "dft_eV": 0.6, "difference_as_percent_of_the_gap": 1.1}, "(+1/0)": {"VASP_eV": 1.18, "dft_eV": 1.19, "difference_as_percent_of_the_gap": 0.3}}, "formation_energy_from_the_elements_in_mid_gap": {"VASP_eV": 2.77, "dft_eV": 2.77, "difference_as_percent": -0.1}, "search_by_charge": {"+2": "It found no state more than 0.05 eV lower.", "+1": "It found no state more than 0.05 eV lower.", "0": "It found no state more than 0.05 eV lower."}}, "g0w0": {"method": "Our DFT code ran G₀W₀ from r²SCAN, without spin–orbit coupling, on the host's own cell, with a k-mesh of 3×3×3, and on the defect's closed shells, with the supercell's 48 sites and one k-point. A closed shell's quasiparticle gives the level with the atoms held, and our own code corrects that for the cell's size, taking its charge as a point. VASP's energy of the relaxation that follows is added where an electron leaves, and subtracted where one arrives. A level that takes several electrons at once is the mean of its steps. These levels weren't converged in the cell's size or checked against measurements, and a d or f level can depend strongly on the functional from which G₀W₀ starts.", "host's_gap_eV": 2.62, "levels": {"(+2/+1)": {"r²SCAN's_level_as_percent_of_HSE06's_gap": 25, "G₀W₀'s_level_above_its_valence_band_eV": 0.71, "as_percent_of_its_gap": 27, "steps": [{"from_charge": 2, "to_charge": 1, "G₀W₀'s_level_with_the_atoms_held_eV": 0.93, "r²SCAN's_relaxation_energy_eV": 0.2, "change_in_a_larger_supercell_eV": -0.01}]}, "(+1/0)": {"r²SCAN's_level_as_percent_of_HSE06's_gap": 51, "G₀W₀'s_level_above_its_valence_band_eV": 1.29, "as_percent_of_its_gap": 50, "steps": [{"from_charge": 0, "to_charge": 1, "G₀W₀'s_level_with_the_atoms_held_eV": 1.17, "r²SCAN's_relaxation_energy_eV": 0.12}]}}}}, "HSE06": {"method": {"name": "HSE06 supercell at one k-point, with the atoms relaxed from where r²SCAN left them after a search in PBEsol, and corrected for its size, with r²SCAN's changes of energy in a larger supercell of 96 atoms", "program": "Our DFT code, after the semilocal runs in VASP 6.6.1, with our own scripts for the search, the relaxations and the size correction", "known_error": "As it's run here, against 18 measured levels of s and p elements on a site (13 in Si or Ge), this method was 0.08 eV off on average, or 9% of the gap (36% at worst), and mostly too high, where guessing mid-gap is 32% off. That passed our mark. The tests of the method as it's run here weren't blind: the calculation, and our rules for which values count, were refined after results on those cases had been seen, though nothing was fitted to them."}, "values": {"host_band_gap_eV": 2.31, "stable_charges": [2, 1, 0], "transition_levels": [{"charges": "+2/+1", "above_valence_band_eV": 0.65, "below_conduction_band_eV": 1.66}, {"charges": "+1/0", "above_valence_band_eV": 1.19, "below_conduction_band_eV": 1.11}], "capture_of_a_carrier": {"charge_before": 0, "captures": "hole", "zero_phonon_line_eV": 1.19, "relaxation_energy_eV": 0.15, "mean_phonon_energy_meV": 43, "huang_rhys_factor": 3.5, "classical_barrier_to_nonradiative_capture_eV": 1.79, "emission_peak_if_radiative_eV": 1.04, "emission_width_at_300_K_eV": 0.23}}}, "DD-RSH-CAM": {"method": {"name": "DD-RSH-CAM supercell at one k-point, with the atoms relaxed from where r²SCAN left them after a search in PBEsol, and corrected for its size, with r²SCAN's changes of energy in a larger supercell of 96 atoms", "program": "Our DFT code, after the semilocal runs in VASP 6.6.1, with our own scripts for the search, the relaxations and the size correction", "known_error": "As it's run here, against 16 measured levels of s and p elements on a site (13 in Si or Ge), this method was 0.10 eV off on average, or 10% of the gap (42% at worst), and mostly too high, where guessing mid-gap is 31% off. That passed our mark. It gave no value for 2 more. The tests of the method as it's run here weren't blind: the calculation, and our rules for which values count, were refined after results on those cases had been seen, though nothing was fitted to them."}, "values": {"host_band_gap_eV": 2.46, "stable_charges": [2, 1, 0], "transition_levels": [{"charges": "+2/+1", "above_valence_band_eV": 0.81, "below_conduction_band_eV": 1.65}, {"charges": "+1/0", "above_valence_band_eV": 1.34, "below_conduction_band_eV": 1.12}]}}}, "formation_energy_from_the_elements_in_mid_gap": {"about": "The guest comes from its element at 0 K, and any atom that it replaces returns to its own, so no compound limits their chemical potentials. The Fermi level is in the middle of HSE06's gap, and each method has its own lowest charge there. The elements have r²SCAN's structures and magnetic orders in each method, but for weak moments and moves worth under 0.05 eV, and any change that r²SCAN found in a larger supercell is added in each. Unless it's noted otherwise, the r²SCAN and rev-vdW-DF2 values are VASP's, shifted by our DFT code's difference from it on single points in r²SCAN. The HSE06 value comes from the same code and supercells as its levels, with no dispersion forces. The rev-vdW-DF2 value comes from single points in VASP on r²SCAN's structures and spins, at each charge within 0.5 eV of the lowest in r²SCAN. HSE06's and rev-vdW-DF2's formation energies haven't been checked against measurements. The charge in mid-gap is +1 in r²SCAN, +1 in HSE06, 0 in rev-vdW-DF2.", "r²SCAN": {"program": "VASP, shifted towards our DFT code", "charge": 1, "energy_eV": 2.77}, "HSE06": {"program": "our DFT code", "charge": 1, "energy_eV": 2.86, "by_charge_with_fermi_level_at_valence_band_top_eV": {"+2": 1.06, "+1": 1.71, "0": 2.9}}, "rev-vdW-DF2": {"program": "VASP, shifted towards our DFT code", "charge": 0, "energy_eV": 2.57}, "agreement": {"on_the_sign": "they agree", "spread_eV": 0.29, "spread_as_percent_of_the_mean_size": 11}}, "explaining_quantities": {"about": "These are for the first supercell, and the charges that came out stable, except those whose energy is only an estimate. Each functional relaxes from the last one's structure, and stops once it's predicted to gain under 8 meV more (16 in r²SCAN, after its first step), so distances may be a few hundredths of an Å off its own minimum, or still the last one's. One k-point can split bonds that should be equal, by as much as 6% for a soft centre in a narrow gap, and so a splitting of that size doesn't show a real distortion. A guest's move off its site may be false too. Orbitals are Kohn–Sham ones at the supercell's one k-point, which misses the band edges, and count from that functional's own valence-band top with no correction for the cell's charge, so they aren't transition levels. The nearest atoms needn't all be bonded.", "host_band_edges_on_r²SCAN's_structure_with_the_mean_potentials_aligned": {"r²SCAN": {"valence_band_top_eV": 0.0, "conduction_band_bottom_eV": 1.94}, "HSE06": {"valence_band_top_eV": -0.29, "conduction_band_bottom_eV": 2.02}}, "host_static_permittivity_in_r²SCAN_principal_values": [10.0, 10.0, 10.0], "r²SCAN": {"moments_and_shares": "within VASP's atomic spheres", "nearest_atoms_of_the_replaced_atom_Å": {"P": [2.37, 2.37, 2.37, 2.37]}, "by_charge": {"+2": {"no_atom_moved_in_this_functional": true, "nearest_atoms_Å": {"P": [2.59, 2.59, 2.59, 2.59]}, "guest_off_its_site_Å": 0.01, "largest_move_of_a_host_atom_Å": 0.23, "the_cell's_moment_μB": 0, "highest_filled_orbital": {"eV": -0.65, "percent_on_the_guest": 1}, "lowest_empty_orbital": {"eV": 0.83, "percent_on_the_guest": 22}}, "+1": {"no_atom_moved_in_this_functional": true, "nearest_atoms_Å": {"P": [2.65, 2.65, 2.65, 2.66]}, "guest_off_its_site_Å": 0.01, "largest_move_of_a_host_atom_Å": 0.29, "the_cell's_moment_μB": 1, "moment_on_the_guest_μB": 0.0, "highest_filled_orbital": {"eV": 0.69, "percent_on_the_guest": 20}, "lowest_empty_orbital": {"eV": 1.14, "percent_on_the_guest": 21}}, "0": {"no_atom_moved_in_this_functional": true, "nearest_atoms_Å": {"P": [2.7, 2.7, 2.7, 2.71]}, "guest_off_its_site_Å": 0.01, "largest_move_of_a_host_atom_Å": 0.34, "the_cell's_moment_μB": 0, "highest_filled_orbital": {"eV": 1.01, "percent_on_the_guest": 19}, "lowest_empty_orbital": {"eV": 2.16, "percent_on_the_guest": 22}}}}, "HSE06": {"moments_and_shares": "Hirshfeld's and Voronoi's, in our DFT code", "nearest_atoms_of_the_replaced_atom_Å": {"P": [2.37, 2.37, 2.37, 2.37]}, "by_charge": {"+2": {"nearest_atoms_Å": {"P": [2.56, 2.56, 2.57, 2.57]}, "guest_off_its_site_Å": 0.0, "largest_move_of_a_host_atom_Å": 0.2, "the_cell's_moment_μB": 0, "highest_filled_orbital": {"eV": -0.69, "percent_on_the_guest": 0}, "lowest_empty_orbital": {"eV": 1.38, "percent_on_the_guest": 12}}, "+1": {"nearest_atoms_Å": {"P": [2.64, 2.64, 2.64, 2.64]}, "guest_off_its_site_Å": 0.0, "largest_move_of_a_host_atom_Å": 0.27, "the_cell's_moment_μB": 1, "moment_on_the_guest_μB": 0.07, "highest_filled_orbital": {"eV": 0.86, "percent_on_the_guest": 11}, "lowest_empty_orbital": {"eV": 1.59, "percent_on_the_guest": 11}}, "0": {"no_atom_moved_in_this_functional": true, "nearest_atoms_Å": {"P": [2.7, 2.7, 2.7, 2.71]}, "guest_off_its_site_Å": 0.01, "largest_move_of_a_host_atom_Å": 0.34, "the_cell's_moment_μB": 0, "highest_filled_orbital": {"eV": 1.11, "percent_on_the_guest": 10}, "lowest_empty_orbital": {"eV": 2.55, "percent_on_the_guest": 9}}}}, "DD-RSH-CAM": {"moments_and_shares": "Hirshfeld's and Voronoi's, in our DFT code", "nearest_atoms_of_the_replaced_atom_Å": {"P": [2.38, 2.38, 2.38, 2.38]}, "by_charge": {"+2": {"nearest_atoms_Å": {"P": [2.58, 2.58, 2.58, 2.58]}, "guest_off_its_site_Å": 0.0, "largest_move_of_a_host_atom_Å": 0.2, "the_cell's_moment_μB": 0, "highest_filled_orbital": {"eV": -0.68, "percent_on_the_guest": 0}, "lowest_empty_orbital": {"eV": 1.62, "percent_on_the_guest": 12}}, "+1": {"nearest_atoms_Å": {"P": [2.63, 2.63, 2.63, 2.63]}, "guest_off_its_site_Å": 0.01, "largest_move_of_a_host_atom_Å": 0.26, "the_cell's_moment_μB": 1, "moment_on_the_guest_μB": 0.07, "highest_filled_orbital": {"eV": 0.93, "percent_on_the_guest": 11}, "lowest_empty_orbital": {"eV": 1.86, "percent_on_the_guest": 11}}, "0": {"nearest_atoms_Å": {"P": [2.69, 2.69, 2.7, 2.7]}, "guest_off_its_site_Å": 0.01, "largest_move_of_a_host_atom_Å": 0.32, "the_cell's_moment_μB": 0, "highest_filled_orbital": {"eV": 1.17, "percent_on_the_guest": 10}, "lowest_empty_orbital": {"eV": 2.72, "percent_on_the_guest": 8}}}}}, "structure": {"host": {"relaxed_in": "r²SCAN", "relaxed_by": "our DFT code", "cell": {"a": 5.473}, "sites": [["Ga", "1a", 0, 0, 0], ["Al", "3c", 0, 0.5, 0.5], ["P", "4e", 0.2502, 0.2502, 0.2502]], "starting_structure": "an ordered model of a disordered alloy, made by putting other elements into a structure from the Materials Project or the Crystallography Open Database and relaxing it with the learned potential PET-OMat"}, "defect_in_r²SCAN": {"supercell_vectors_Å": [[-5.473, -5.473, 5.473], [-5.473, 5.473, 5.473], [-5.473, 0.0, -10.945]], "the_16_nearest_atoms_from_the_guest_by_charge_Å": {"+2": [["P", 1.5, 1.49, 1.49], ["P", -1.5, 1.5, -1.49], ["P", -1.5, -1.49, 1.5], ["P", 1.5, -1.49, -1.5], ["Al", -0.05, -2.78, -2.79], ["Al", 0.05, -2.77, 2.79], ["Al", -2.79, -2.77, -0.05], ["Al", 2.8, -2.77, 0.05], ["Al", 2.79, 0.06, -2.79], ["Al", -2.79, 0.06, 2.79], ["Al", 0.03, 2.8, -2.79], ["Al", -2.8, -0.04, -2.79], ["Al", 2.8, -0.04, 2.79], ["Al", -0.02, 2.8, 2.8], ["Al", -2.8, 2.8, 0.03], ["Al", 2.8, 2.8, -0.03]], "+1": [["P", 1.52, 1.54, 1.52], ["P", 1.53, -1.53, -1.53], ["P", -1.53, 1.54, -1.53], ["P", -1.53, -1.53, 1.53], ["Al", 2.79, 0.04, -2.78], ["Al", -2.79, 0.04, 2.77], ["Al", -0.03, -2.77, -2.79], ["Al", 0.03, -2.78, 2.79], ["Al", 2.8, -2.78, 0.03], ["Al", -2.8, -2.78, -0.03], ["Al", 2.79, 0.0, 2.79], ["Al", -2.79, -0.01, -2.79], ["Al", 0.01, 2.81, -2.79], ["Al", -0.02, 2.81, 2.79], ["Al", 2.79, 2.81, -0.02], ["Al", -2.8, 2.81, 0.01]], "0": [["P", 1.56, -1.57, -1.55], ["P", -1.54, -1.58, 1.56], ["P", 1.56, 1.56, 1.55], ["P", -1.55, 1.58, -1.56], ["Al", -2.77, 0.01, 2.76], ["Al", 2.8, 0.01, -2.76], ["Al", -2.77, 0.01, -2.79], ["Al", -2.78, -2.79, -0.01], ["Al", -2.78, 2.8, 0.0], ["Al", 0.0, 2.8, 2.78], ["Al", 0.0, -2.79, -2.79], ["Al", 2.8, 0.0, 2.79], ["Al", 0.03, -2.79, 2.8], ["Al", 0.02, 2.8, -2.79], ["Al", 2.8, -2.79, 0.01], ["Al", 2.8, 2.8, 0.0]]}}}, "notes": {"on all the methods": ["Charges from +2 to −2 were calculated, in a supercell of 48 atoms whose images lie 9.5 Å apart. There, at one mean-value k-point, away from Γ, VASP relaxed 44 defect structures with PBEsol, and then, with r²SCAN, the best at each charge that the defect held. A relaxation stops, often at its first step in the second functional, once it is predicted to gain under 4 meV more in the first or 8 meV in the second (16 after its first step), and that gain is counted. One that runs out of steps may have up to 50 meV left. The size correction (after Kumagai and Oba) uses a static permittivity of 10.0. Of the structures in PBEsol, 24 began from random distortions, at charges of +2, +1, 0 and −1. Where PBEsol left other forms near the best there, the lowest few were relaxed in r²SCAN too. Last, three in PBEsol began from the best structure of a nearby charge. That stage found no clearly lower state that is counted.", "Spin–orbit coupling is left out, and could move a level in the 6p shell of Bi by half an eV or more, though hardly one in its 6s shell.", "Only the nearest neighbours are listed, so longer bonds may be left out.", "Every value leaves out spin–orbit coupling, which in r²SCAN narrows the host's gap by 0.02 eV (1%).", "The host was relaxed with its symmetry kept. On a coarser k-mesh that both codes took, VASP's gap with the supercell's PAW files differs from our DFT code's in HSE06 by +0.003 eV (+0.1%), and in DD-RSH-CAM by +0.009 eV (+0.4%).", "DD-RSH-CAM's share of exact exchange comes from the electronic permittivity in r²SCAN, and wasn't made self-consistent. Fitted to the screening in the random-phase approximation on r²SCAN's bands, its inverse range is 1.24 Å⁻¹.", "The search can still miss a lower structure. In 91 settled defects of a random sample, twelve further random starting structures at each charge that they held lowered the least energy at some Fermi level by over 0.1 eV in 11, in r²SCAN's first supercell. The median of those falls was 0.4 eV (17% of the gap), and the largest 1.9 eV. Counting unstable charges too, 27 of 424 states fell by over 0.1 eV. This record's values include no such further random structures.", "To scale any error here, 0.1 eV is 4.3% of this crystal's gap in HSE06. The tests and other runs of ours that the methods' notes cite mostly used earlier builds of the programs."], "on r²SCAN": ["Aligned by the mean electrostatic potential, HSE06's valence-band top lies 0.29 eV below r²SCAN's, and its conduction-band bottom 0.08 eV above r²SCAN's, whose gap is 1.94 eV with the supercell's settings. Unless it is said below, a deep level stays put while those edges move, so its depth changes by that edge's shift.", "With r²SCAN, VASP also relaxed the states that are stable or nearly so in a larger supercell, of 96 atoms whose images lie 13.4 Å apart, and corrected them likewise. That changed their energies by −0.06 eV at +2, −0.07 eV at +1, −0.07 eV at 0 and +0.01 eV at −1. The results include those changes, while the structures and the relaxation that follows a capture are the first cell's. Any other charge takes the change of the nearest one that was repeated.", "No negative state was found to be stable in the gap (though the crossing (0/−1) lies only 0.35 eV inside the conduction band).", "At a charge of +2, it has 4 P at 2.59 Å, where Ga had 4 P at 2.37 Å. At a charge of +1, with one unpaired electron and 76% of the atoms' spin on four P, it has 4 P at 2.65 Å, where Ga had 4 P at 2.37 Å. At a charge of 0, it has 4 P at 2.70 Å, where Ga had 4 P at 2.37 Å.", "At a charge of −2 it or the atoms near it can rearrange, but the best such structure that was found misses being stable by 0.65 eV where it comes nearest: it has 4 P at 2.70 to 3.12 Å, where Ga had 4 P at 2.37 Å, and lies 0.7 Å off the site.", "These energies put the crystal 3 meV per atom above its competing phases of other formulas, which is within the functional's error, so it is taken as level with them, which narrows the chemical potentials' range or fixes them.", "Of that relaxation, 0.05 eV is the correction for the cell's size, mostly for the ions' polarisation beyond it. The motion and its forces are only those within the cell. They relax too little within the cell for the phonons' energy to be told from noise, but by a classical estimate the band is 0.19 eV wide at half its height at 300 K. As it came, that energy is 44 meV, for a Huang–Rhys factor of 2.8, which is only for information. The two states' parabolas cross 2.3 eV up, which is the classical barrier to capture without light. Any error in HSE06's gap passes into these energies. With so little relaxation the barrier can't be told from noise either. In our tests of an earlier version of this method in GaN, emission peaks were 0.15 to 0.9 eV too low, or 4 to 26% of its gap.", "At a charge of −1, where it isn't stable, the last carriers may be the band's own, which only so small a cell holds near the defect.", "The chemical potentials rest on energies at 0 K in r²SCAN, by our DFT code, of the elements, the host and any competing phases, each relaxed within its symmetry and searched for lower magnetic states in small cells. Those phases were picked from lists of known and predicted crystals by earlier calculations and learned potentials' estimates, so one may have been missed. Unmeasured cells that seem to be only the host with a little of the guest weren't counted."], "on HSE06": ["Our DFT code then relaxed the perfect cell and five of the defect's structures in HSE06, on the same lattice. The perfect cell's atoms hardly moved. The valence-band top and the gap of 2.31 eV are HSE06's by our DFT code for the crystal's own cell, whose atoms were relaxed likewise, but on a k-mesh and with its symmetry kept. That hardly changed the gap.", "At each structure's end our DFT code searched for a lower electronic state, with the net spin free. The atoms were held in that search, so it can miss a state that is lower only once they have moved. For the states that count it found none more than 0.03 eV lower.", "With r²SCAN, VASP also relaxed the states that are stable or nearly so in a larger supercell, of 96 atoms whose images lie 13.4 Å apart, and corrected them likewise. That changed their energies by −0.06 eV at +2, −0.07 eV at +1, −0.07 eV at 0 and +0.01 eV at −1. HSE06 wasn't run in that cell, and its energies at those charges are given the same changes. Any other charge takes the change of the nearest one that was repeated.", "As the Fermi level rises through the gap, the defect's charge goes from +2 to +1, then 0. (+2/+1) lies 0.65 eV above the valence-band top and 1.66 eV below the conduction-band bottom. (+1/0) lies 1.19 eV above the valence-band top and 1.11 eV below the conduction-band bottom. No negative state was found to be stable in the gap (though the crossing (0/−1) lies only 0.25 eV inside the conduction band).", "At a charge of +2, it has 4 P at 2.57 Å, where Ga had 4 P at 2.37 Å. At a charge of +1, with one unpaired electron and 68% of the atoms' spin on four P and one Bi, it has 4 P at 2.64 Å, where Ga had 4 P at 2.37 Å. At a charge of 0, it has 4 P at 2.70 Å, where Ga had 4 P at 2.37 Å.", "At a charge of −2 it can rearrange, but the best such structure that was found misses being stable by 0.55 eV where it comes nearest: it has 4 P at 2.68 to 3.11 Å, where Ga had 4 P at 2.37 Å, and lies 0.7 Å off the site.", "The defect's own relaxation in HSE06 gained 0.01 eV at +2, 0.00 eV at +1, 0.00 eV at 0, 0.01 eV at −1 and 0.01 eV at −2.", "At a charge of 0 the defect can capture a hole from the valence-band top, which frees 1.19 eV. The atoms then move, by 1.0 amu^½ Å in mass-weighted distance, and give 0.15 eV to phonons, so the emission peaks at 1.04 eV. Of that relaxation, 0.05 eV is the correction for the cell's size, mostly for the ions' polarisation beyond it. The motion and its forces are only those within the cell. By the forces that set off that motion, the phonons' mean energy is 43 meV, and so the Huang–Rhys factor is 3.5. That makes the band 0.19 eV wide at half its height in the cold, and 0.23 eV at 300 K. The two states' parabolas cross 1.8 eV up, which is the classical barrier to capture without light. Any error in HSE06's gap passes into these energies. Stiff modes rule the phonons' mean energy, so the Huang–Rhys factor is a lower bound. This hybrid's light, as it's calculated here, wasn't checked against measurement."], "on DD-RSH-CAM": ["Our DFT code then relaxed the perfect cell and five of the defect's structures in DD-RSH-CAM, on the same lattice. The perfect cell's atoms moved by up to 0.01 Å, which gained 0.01 eV, and the defect's structures were given the same moves beforehand. That widened the gap by 0.01 eV. DD-RSH-CAM's share of exact exchange falls from 100% at short range to 13% at long range, which is the inverse of the crystal's electronic permittivity, and is half way between at 0.4 Å.", "At each structure's end our DFT code searched for a lower electronic state, with the net spin free. The atoms were held in that search, so it can miss a state that is lower only once they have moved. For the states that count it found none more than 0.03 eV lower.", "With r²SCAN, VASP also relaxed the states that are stable or nearly so in a larger supercell, of 96 atoms whose images lie 13.4 Å apart, and corrected them likewise. That changed their energies by −0.06 eV at +2, −0.07 eV at +1, −0.07 eV at 0 and +0.01 eV at −1. DD-RSH-CAM wasn't run in that cell, and its energies at those charges are given the same changes. Any other charge takes the change of the nearest one that was repeated.", "No negative state was found to be stable in the gap (though the crossing (0/−1) lies only 0.16 eV inside the conduction band).", "That puts (+2/+1) 1.73 eV and (+1/0) 1.12 eV below HSE06's conduction-band bottom.", "At a charge of +2, it has 4 P at 2.58 Å, where Ga had 4 P at 2.38 Å. At a charge of +1, with one unpaired electron and 68% of the atoms' spin on four P and one Bi, it has 4 P at 2.63 Å, where Ga had 4 P at 2.38 Å. At a charge of 0, it has 4 P at 2.70 Å, where Ga had 4 P at 2.38 Å.", "At a charge of −2 it can rearrange, but the best such structure that was found misses being stable by 0.41 eV where it comes nearest: it has 4 P at 2.69 to 3.10 Å, where Ga had 4 P at 2.38 Å, and lies 0.7 Å off the site.", "The defect's own relaxation in DD-RSH-CAM gained 0.01 eV at +2, 0.01 eV at +1, 0.00 eV at 0, 0.02 eV at −1 and 0.02 eV at −2.", "The atoms then move, by 1.0 amu^½ Å in mass-weighted distance, and give 0.15 eV to phonons, so the emission peaks at 1.20 eV. Of that relaxation, 0.05 eV is the correction for the cell's size, mostly for the ions' polarisation beyond it. The motion and its forces are only those within the cell. By the forces that set off that motion, the phonons' mean energy is 45 meV, and so the Huang–Rhys factor is 3.2. That makes the band 0.19 eV wide at half its height in the cold, and 0.23 eV at 300 K. The two states' parabolas cross 2.5 eV up, which is the classical barrier to capture without light. Any error in DD-RSH-CAM's gap passes into these energies. Stiff modes rule the phonons' mean energy, so the Huang–Rhys factor is a lower bound. This hybrid's light, as it's calculated here, wasn't checked against measurement."]}, "run_times": ["HSE06 single point, with a search for lower states, in our DFT code, 2 runs (48 atoms): 61 to 84 s each on 8 vCPUs (AMD EPYC).", "HSE06 relaxation, with a search for lower states, in our DFT code, 6 runs (48 atoms): 26 to 353 s each on 8 vCPUs (AMD EPYC, Intel Xeon).", "HSE06 band edges of the host in our DFT code (8 atoms): 6 s on 16 vCPUs (AMD EPYC).", "HSE06 relaxation of the host's own cell in our DFT code (8 atoms): 13 s on 8 vCPUs (AMD EPYC).", "HSE06 band edges of the host in our DFT code (8 atoms): 11 s on 8 vCPUs (AMD EPYC).", "DD-RSH-CAM single point, with a search for lower states, in our DFT code, 2 runs (48 atoms): 70 to 302 s each on 8 vCPUs (AMD EPYC, Intel Xeon).", "DD-RSH-CAM relaxation, with a search for lower states, in our DFT code, 6 runs (48 atoms): 40 to 385 s each on 8 vCPUs (AMD EPYC, Intel Xeon).", "DD-RSH-CAM band edges of the host in our DFT code (8 atoms): 5 s on 16 vCPUs (AMD EPYC).", "DD-RSH-CAM relaxation of the host's own cell in our DFT code (8 atoms): 17 s on 8 vCPUs (AMD EPYC).", "DD-RSH-CAM band edges of the host in our DFT code (8 atoms): 25 s on 8 vCPUs (Intel Xeon).", "HSE06 single point of a reference in our DFT code, 2 runs (2 to 4 atoms): 16 to 23 s each on 8 vCPUs (AMD EPYC).", "r²SCAN single point, with a search for lower states, in our DFT code, 4 runs (48 atoms): 20 to 83 s each on 8 vCPUs (AMD EPYC, Intel Xeon).", "r²SCAN single point of a reference in our DFT code, 2 runs (2 to 4 atoms): 6 s each on 8 vCPUs (AMD EPYC).", "G₀W₀ of the host in our DFT code (8 atoms): 7 s on 16 vCPUs (AMD EPYC).", "G₀W₀ of a doped supercell in our DFT code, 2 runs (48 atoms): 29 s each on 16 vCPUs (AMD EPYC)."]}